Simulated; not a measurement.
{"formula": "RbCuCl2F", "space_group": "I4/mcm", "property": "relaxed structure and formation energy", "method": {"name": "r²SCAN", "program": "dft", "known_error": "On oxides and halides in our tests, it missed measured formation enthalpies by 0.07 eV per atom and volumes by 1% on average. Its competing phases and elements may have used any of our builds. Put on one zero, their energies agreed within 0.13 meV per atom in nine of ten, but about one magnetic run in fifty ended in another state."}, "notes": ["A learned potential took the relaxation's first steps, and DFT finished it. No distortion of lower symmetry was looked for, except any that an order of spins or orbitals brings, so the crystal may be unstable against one.", "In our tests the cohesive energies of 22 transition metals missed by 0.4 eV per atom on average, and a compound carries its elements' errors in proportion.", "The formation energy is relative to bcc Rb, fcc Cu, Cl₂ molecules and F₂ molecules.", "Our list of phases has no other structure of this formula, so none was compared.", "Its gap is called direct or indirect in the zone of the magnetic cell, which is twice as large as the crystal's primitive cell and folds its bands.", "r²SCAN can choose the wrong magnetic order, or give one to a crystal that really has none."], "caution": "Some of these results are doubtful; see the notes after them.", "structure": {"cell": {"a": 7.473, "c": 7.769}, "sites": [["Rb", "4a", 0, 0, 0.25], ["Cu", "4d", 0, 0.5, 0], ["Cl", "8h", 0.2122, 0.7122, 0], ["F", "4b", 0, 0.5, 0.25]], "relaxed_in": "r²SCAN", "before_relaxation": {"source": "a calculated one, made by putting other elements into a structure from the Materials Project or the Crystallography Open Database and relaxing it with the learned potential PET-OMat", "space_group": "I4/mcm", "cell": {"a": 7.588, "c": 7.937}, "sites": [["Rb", "4a", 0, 0, 0.25], ["Cu", "4d", 0, 0.5, 0], ["Cl", "8h", 0.2074, 0.7074, 0], ["F", "4b", 0, 0.5, 0.25]]}}, "values": {"formation_energy_eV_per_atom": -1.686, "energy_above_hull_meV_per_atom": 31, "cohesive_energy_eV_per_atom": 3.31, "band_gap_eV": 1.19, "gap_is_direct": true, "least_direct_gap_eV": 1.19, "density_g_per_cm3": 3.66, "volume_Å3_per_atom": 21.69, "magnetic_order": "antiferromagnetic", "kind_of_order_is_decided_in_this_method": true, "net_moment_μB_per_formula_unit": 0.0, "dimensions_of_bonding": 3, "is_polar": false, "nearest_neighbours_Å": {"Cu–F": 1.94, "Cu–Cl": 2.24, "Rb–Cl": 3.3}, "neighbours": {"Rb": "8 Cl at 3.30 Å [distorted RbCl₈ cube]", "Cu": "2 F at 1.94 Å (180° apart) and 4 Cl (2 at 2.24 and 2 at 3.04 Å) [CuF₂Cl₄ octahedron, uneven bonds]", "Cl": "2 Cu at 2.24 and 3.04 Å and 4 Rb at 3.30 Å", "F": "2 Cu at 1.94 Å (180° apart)"}, "shortest_distances_of_other_pairs_Å": {"Rb–Rb": 3.88, "Cu–Cu": 3.88}, "lowest_mixture_of_other_formulas": [{"formula": "RbCuCl3", "space_group": "I4/mcm", "share_of_atoms": 0.667, "formation_energy_eV_per_atom": -1.386, "structure_is_from": "the Materials Project"}, {"formula": "RbCuF3", "space_group": "I4/mcm", "share_of_atoms": 0.333, "formation_energy_eV_per_atom": -2.38, "structure_is_from": "the Materials Project"}], "energy_above_that_mixture_meV_per_atom": 31}, "notes_on_the_results": {"notes": ["The hull is built from a list of measured and predicted phases of these elements, in the same method. Most of those were relaxed by a learned potential and then loosely by DFT, which in a few left the potential's cell as it was. Where a further search of such a phase's structure and magnetic order ended lower and lowers the hull, that result counts.", "Through its 4 Cl and 2 F, Cu shares corners with 6 Cu (Cu–F/Cl–Cu 180°). That count leaves out Rb.", "Without a U, the gap in r²SCAN of a compound with moments on an open d shell can be several times too narrow."]}, "run_times": {"relaxation_and_ground_state": ["The learned potential PET-MAD, first guess at the structure, which DFT may not use (10 atoms): 12 s on 4 vCPUs (Intel Xeon).", "r²SCAN single point, 12 runs: from 8 s (10 atoms, 5×5×5 k-mesh, light settings) to 26 s (20 atoms, 48 k-points, spin-polarised, light settings) on 4 vCPUs (Intel Xeon), summing to 3.6 min.", "r²SCAN single point, 2 runs (20 atoms, spin-polarised): 8 s (5×5×5 k-mesh) and 14 s (64 k-points, light settings) on 16 vCPUs.", "r²SCAN relaxation, 2 runs (spin-polarised): 11 s (10 atoms, 5×5×5 k-mesh, 6 steps) and 13 s (20 atoms, 3×3×3 k-mesh, 5 steps) on 16 vCPUs (Intel Xeon).", "r²SCAN single point with band energies, 2 runs (20 atoms, 5×5×5 k-mesh, spin-polarised): 18 s (bands at 3 k-points) and 21 s (bands at 26 k-points) on 16 vCPUs (Intel Xeon).", "Together these used 38 vCPU-minutes."]}}